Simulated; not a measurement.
{"material": "Al₀.₆₈₇₅Ga₀.₃₁₂₅N/AlN on AlN(10−10)", "family": "junctions of wurtzite nitrides and oxides", "design": {"substrate": "AlN", "face": "10-10", "first": "Al0.6875Ga0.3125N", "second": "AlN"}, "junction": "Al₀.₆₈₇₅Ga₀.₃₁₂₅N/AlN on AlN(10−10)", "substrate": "AlN", "face": "10-10", "method": "VASP. Each layer is strained to the substrate's lattice and relaxed in r²SCAN+rVV10. Its band edges are HSE06's, plus the shift that spin–orbit coupling gives the valence edge in r²SCAN. A superlattice of the two, relaxed in r²SCAN, lines them up. An alloy's conduction edge is the centre of its lowest unfolded valley.", "check_against_measurements": {"summary": "Against ten measured wurtzite junctions, all with GaN or ZnO as one side, changes in the barrier for holes were worse than predicting none. That comes from ScAlN on GaN, which missed a second-hand value (Jin et al., 2020, as quoted by Lonergan et al., 2026) by 0.79 eV. Our DFT code gives the same barrier within 0.01, and the cause is unchecked. Scandium was left out of these rules after that was seen. The other nine missed by 0.07 on average, where their measured barriers average only 0.11 and none is over 0.25, so they miss the bar too. Of four barriers for electrons, two came out at about half the measured value, and one at over twice it. Larger barriers are unchecked, and the gaps weren't scored.", "properties": {"barrier for electrons": {"bar": "missed, with only four measured junctions against the six needed, which were 0.18 eV off on barriers that average 0.33", "least_change_taken_as_resolved": "0.35 eV"}, "barrier for holes": {"bar": "missed, with an error in a change of 0.25 eV, or 0.09 without one junction with scandium, where predicting no change has 0.17 and the bar is half of that", "least_change_taken_as_resolved": "0.35 eV"}}, "failed": {"barrier for holes, counting one junction with scandium, which was then left out of the family": "an error in a change of 0.25 eV, against a bar of 0.09 and 0.17 for predicting no change"}}, "limits": "The atoms are at rest and the interfaces abrupt. Each layer is taken as coherent and uniform, whether or not it could be grown so. This method's gaps are mostly too small, by up to about 0.3 eV in cubic III–V compounds, 0.5 in cubic II–VI ones and 0.9 in ZnO, so it can close a narrow gap that is really open. An alloy's small cell can split its top valence bands without any strain, which lifts its valence edge. The small cell also mixes the valleys, so the conduction edge can lie 0.3 eV above the cell's lowest level, and is then uncertain by about 0.1.", "definition": "A barrier is the step in energy that a carrier meets in passing from the first layer into the second, as the mean of the superlattice's two interfaces. For electrons it is the second layer's conduction edge less the first's, and for holes the first layer's valence edge less the second's.", "barriers_eV": {"HSE06": {"electrons": 0.481, "holes": 0.288}, "HSE06 with spin–orbit coupling": {"electrons": 0.481, "holes": 0.289}}, "alignment_as_calculated": "of type I, with both carriers in the first layer, though its smaller barrier is near enough to zero for the method's error to change the type", "first_layer": {"material": "Al0.6875Ga0.3125N", "cell": "one special quasirandom structure of 32 atoms", "unstrained_a_by_Vegards_law_A": 3.127, "mean_strain_in_plane_percent": -1.06, "strain_along_growth_axis_percent": 0.63, "mean_tensile_stress_in_plane_GPa": -4.9, "mean_bond_lengths_A": {"Al–N": 1.882, "Ga–N": 1.931}, "band_gap_eV": {"HSE06": 4.866, "HSE06 with spin–orbit coupling": 4.865}, "HSE06_valleys_above_conduction_edge_eV": {"Γ": [0.0], "U": [1.13, 1.2, 1.14], "K": [1.49], "M": [1.78, 2.01, 1.79]}, "r2SCAN_splitting_of_top_two_valence_bands_by_strain_and_the_cells_low_symmetry_eV": 0.041, "structure_before_relaxing": {"cell_A": [[9.94, 0.0, 0.0], [0.0, 6.204, 0.0], [0.0, -3.102, 5.451]], "symbols": ["Al", "N", "Al", "N", "Al", "N", "Al", "N", "Al", "N", "Ga", "N", "Ga", "N", "Al", "N", "Al", "N", "Ga", "N", "Al", "N", "Ga", "N", "Al", "N", "Ga", "N", "Al", "N", "Al", "N"], "positions_A": [[1.242, -0.0, 1.817], [3.106, -0.0, 1.817], [3.728, 1.551, 0.908], [0.621, 1.551, 0.908], [1.242, -1.551, 4.542], [3.106, -1.551, 4.542], [3.728, -0.0, 3.634], [0.621, -0.0, 3.634], [1.242, 3.102, 1.817], [3.106, 3.102, 1.817], [3.728, 4.653, 0.908], [0.621, 4.653, 0.908], [1.242, 1.551, 4.542], [3.106, 1.551, 4.542], [3.728, 3.102, 3.634], [0.621, 3.102, 3.634], [6.212, -0.0, 1.817], [8.076, -0.0, 1.817], [8.698, 1.551, 0.908], [5.591, 1.551, 0.908], [6.212, -1.551, 4.542], [8.076, -1.551, 4.542], [8.698, -0.0, 3.634], [5.591, -0.0, 3.634], [6.212, 3.102, 1.817], [8.076, 3.102, 1.817], [8.698, 4.653, 0.908], [5.591, 4.653, 0.908], [6.212, 1.551, 4.542], [8.076, 1.551, 4.542], [8.698, 3.102, 3.634], [5.591, 3.102, 3.634]]}, "structure_after_relaxing": {"cell_A": [[9.94, 0.0, 0.0], [0.0, 6.204, 0.0], [0.0, -3.102, 5.45]], "symbols": ["Al", "N", "Al", "N", "Al", "N", "Al", "N", "Al", "N", "Ga", "N", "Ga", "N", "Al", "N", "Al", "N", "Ga", "N", "Al", "N", "Ga", "N", "Al", "N", "Ga", "N", "Al", "N", "Al", "N"], "positions_A": [[1.247, 0.004, 1.819], [3.126, 0.033, 1.845], [3.707, 1.553, 0.905], [0.695, 1.551, 0.897], [1.245, -1.555, 4.541], [3.136, -1.554, 4.548], [3.719, -0.007, 3.631], [0.674, -0.036, 3.606], [1.233, 3.099, 1.827], [3.114, 3.067, 1.85], [3.725, 4.649, 0.912], [0.677, 4.655, 0.941], [1.238, 1.559, 4.539], [3.173, 1.553, 4.509], [3.722, 3.108, 3.629], [0.616, 3.142, 3.607], [6.166, 0.007, 1.821], [8.036, 0.006, 1.824], [8.685, 1.551, 0.902], [5.592, 1.554, 0.9], [6.167, -1.553, 4.545], [8.047, -1.586, 4.534], [8.673, -0.006, 3.631], [5.602, -0.002, 3.627], [6.182, 3.094, 1.824], [8.059, 3.095, 1.865], [8.67, 4.651, 0.908], [5.662, 4.65, 0.901], [6.179, 1.553, 4.535], [8.063, 1.584, 4.527], [8.671, 3.106, 3.632], [5.599, 3.104, 3.624]]}}, "second_layer": {"material": "AlN", "cell": "four atoms", "unstrained_a_by_Vegards_law_A": 3.102, "mean_strain_in_plane_percent": 0.0, "strain_along_growth_axis_percent": 0.01, "mean_tensile_stress_in_plane_GPa": 0.0, "mean_bond_lengths_A": {"Al–N": 1.888}, "band_gap_eV": {"HSE06": 5.636, "HSE06 with spin–orbit coupling": 5.635}, "HSE06_valleys_above_conduction_edge_eV": {"Γ": [0.0], "U": [0.67, 0.67, 0.67], "K": [0.71], "M": [1.55, 1.55, 1.55]}, "r2SCAN_splitting_of_top_two_valence_bands_eV": 0.223, "structure_before_relaxing": {"cell_A": [[4.97, 0.0, 0.0], [0.0, 3.102, 0.0], [0.0, -1.551, 2.686]], "symbols": ["Al", "N", "Al", "N"], "positions_A": [[1.242, -0.0, 1.791], [3.106, -0.0, 1.791], [3.728, 1.551, 0.895], [0.621, 1.551, 0.895]]}, "structure_after_relaxing": {"cell_A": [[4.97, 0.0, 0.0], [0.0, 3.102, 0.0], [0.0, -1.551, 2.687]], "symbols": ["Al", "N", "Al", "N"], "positions_A": [[1.226, 0.0, 1.791], [3.123, -0.0, 1.791], [3.711, 1.551, 0.895], [0.638, 1.551, 0.896]]}}, "superlattice_before_relaxing": {"cell_A": [[9.94, 0.0, 0.0], [0.0, 6.204, 0.0], [0.0, 0.0, 21.647]], "symbols": ["Al", "N", "Al", "N", "Al", "N", "Al", "N", "Al", "N", "Ga", "N", "Ga", "N", "Al", "N", "Al", "N", "Ga", "N", "Al", "N", "Ga", "N", "Al", "N", "Ga", "N", "Al", "N", "Al", "N", "Al", "N", "Al", "N", "Al", "N", "Al", "N", "Al", "N", "Ga", "N", "Ga", "N", "Al", "N", "Al", "N", "Ga", "N", "Al", "N", "Ga", "N", "Al", "N", "Ga", "N", "Al", "N", "Al", "N", "Al", "N", "Al", "N", "Al", "N", "Al", "N", "Al", "N", "Al", "N", "Al", "N", "Al", "N", "Al", "N", "Al", "N", "Al", "N", "Al", "N", "Al", "N", "Al", "N", "Al", "N", "Al", "N", "Al", "N", "Al", "N", "Al", "N", "Al", "N", "Al", "N", "Al", "N", "Al", "N", "Al", "N", "Al", "N", "Al", "N", "Al", "N", "Al", "N", "Al", "N", "Al", "N", "Al", "N", "Al", "N"], "positions_A": [[1.247, 0.004, 1.819], [3.126, 0.033, 1.845], [3.707, 1.553, 0.905], [0.695, 1.551, 0.897], [1.245, 4.649, 4.541], [3.136, 4.65, 4.548], [3.719, 6.197, 3.631], [0.674, 6.168, 3.606], [1.233, 3.099, 1.827], [3.114, 3.067, 1.85], [3.725, 4.649, 0.912], [0.677, 4.655, 0.941], [1.238, 1.559, 4.539], [3.173, 1.553, 4.509], [3.722, 3.108, 3.629], [0.616, 3.142, 3.607], [6.166, 0.007, 1.821], [8.036, 0.006, 1.824], [8.685, 1.551, 0.902], [5.592, 1.554, 0.9], [6.167, 4.651, 4.545], [8.047, 4.618, 4.534], [8.673, 6.198, 3.631], [5.602, 6.202, 3.627], [6.182, 3.094, 1.824], [8.059, 3.095, 1.865], [8.67, 4.651, 0.908], [5.662, 4.65, 0.901], [6.179, 1.553, 4.535], [8.063, 1.584, 4.527], [8.671, 3.106, 3.632], [5.599, 3.104, 3.624], [1.247, 3.106, 7.27], [3.126, 3.135, 7.295], [3.707, 4.655, 6.356], [0.695, 4.653, 6.348], [1.245, 1.547, 9.992], [3.136, 1.548, 9.998], [3.719, 3.095, 9.081], [0.674, 3.066, 9.057], [1.233, 6.201, 7.277], [3.114, 6.169, 7.3], [3.725, 1.547, 6.362], [0.677, 1.553, 6.391], [1.238, 4.661, 9.989], [3.173, 4.655, 9.96], [3.722, 0.006, 9.079], [0.616, 0.04, 9.058], [6.166, 3.109, 7.271], [8.036, 3.108, 7.274], [8.685, 4.653, 6.352], [5.592, 4.656, 6.35], [6.167, 1.549, 9.995], [8.047, 1.516, 9.984], [8.673, 3.096, 9.081], [5.602, 3.1, 9.078], [6.182, 6.196, 7.274], [8.059, 6.197, 7.316], [8.67, 1.549, 6.358], [5.662, 1.548, 6.351], [6.179, 4.655, 9.985], [8.063, 4.686, 9.977], [8.671, 0.004, 9.082], [5.599, 0.002, 9.074], [1.226, -0.0, 12.692], [3.123, -0.0, 12.692], [3.711, 1.551, 11.796], [0.638, 1.551, 11.796], [1.226, 4.653, 15.379], [3.123, 4.653, 15.378], [3.711, -0.0, 14.483], [0.638, -0.0, 14.483], [1.226, 3.102, 18.065], [3.123, 3.102, 18.065], [3.711, 4.653, 17.169], [0.638, 4.653, 17.17], [1.226, 1.551, 20.752], [3.123, 1.551, 20.752], [3.711, 3.102, 19.856], [0.638, 3.102, 19.856], [1.226, 3.102, 12.692], [3.123, 3.102, 12.692], [3.711, 4.653, 11.796], [0.638, 4.653, 11.796], [1.226, 1.551, 15.379], [3.123, 1.551, 15.378], [3.711, 3.102, 14.483], [0.638, 3.102, 14.483], [1.226, -0.0, 18.065], [3.123, -0.0, 18.065], [3.711, 1.551, 17.169], [0.638, 1.551, 17.17], [1.226, 4.653, 20.752], [3.123, 4.653, 20.752], [3.711, -0.0, 19.856], [0.638, -0.0, 19.856], [6.196, -0.0, 12.692], [8.093, -0.0, 12.692], [8.681, 1.551, 11.796], [5.608, 1.551, 11.796], [6.196, 4.653, 15.379], [8.093, 4.653, 15.378], [8.681, -0.0, 14.483], [5.608, -0.0, 14.483], [6.196, 3.102, 18.065], [8.093, 3.102, 18.065], [8.681, 4.653, 17.169], [5.608, 4.653, 17.17], [6.196, 1.551, 20.752], [8.093, 1.551, 20.752], [8.681, 3.102, 19.856], [5.608, 3.102, 19.856], [6.196, 3.102, 12.692], [8.093, 3.102, 12.692], [8.681, 4.653, 11.796], [5.608, 4.653, 11.796], [6.196, 1.551, 15.379], [8.093, 1.551, 15.378], [8.681, 3.102, 14.483], [5.608, 3.102, 14.483], [6.196, -0.0, 18.065], [8.093, -0.0, 18.065], [8.681, 1.551, 17.169], [5.608, 1.551, 17.17], [6.196, 4.653, 20.752], [8.093, 4.653, 20.752], [8.681, -0.0, 19.856], [5.608, -0.0, 19.856]]}, "superlattice_after_relaxing": {"cell_A": [[9.94, 0.0, 0.0], [0.0, 6.204, 0.0], [0.0, 0.0, 21.647]], "symbols": ["Al", "N", "Al", "N", "Al", "N", "Al", "N", "Al", "N", "Ga", "N", "Ga", "N", "Al", "N", "Al", "N", "Ga", "N", "Al", "N", "Ga", "N", "Al", "N", "Ga", "N", "Al", "N", "Al", "N", "Al", "N", "Al", "N", "Al", "N", "Al", "N", "Al", "N", "Ga", "N", "Ga", "N", "Al", "N", "Al", "N", "Ga", "N", "Al", "N", "Ga", "N", "Al", "N", "Ga", "N", "Al", "N", "Al", "N", "Al", "N", "Al", "N", "Al", "N", "Al", "N", "Al", "N", "Al", "N", "Al", "N", "Al", "N", "Al", "N", "Al", "N", "Al", "N", "Al", "N", "Al", "N", "Al", "N", "Al", "N", "Al", "N", "Al", "N", "Al", "N", "Al", "N", "Al", "N", "Al", "N", "Al", "N", "Al", "N", "Al", "N", "Al", "N", "Al", "N", "Al", "N", "Al", "N", "Al", "N", "Al", "N", "Al", "N", "Al", "N"], "positions_A": [[1.25, -0.001, 1.817], [3.13, 0.033, 1.852], [3.71, 1.554, 0.918], [0.694, 1.552, 0.915], [1.249, 4.648, 4.544], [3.14, 4.651, 4.552], [3.724, 6.196, 3.636], [0.677, 6.164, 3.605], [1.236, 3.105, 1.828], [3.117, 3.068, 1.858], [3.713, 4.649, 0.907], [0.699, 4.653, 0.906], [1.242, 1.557, 4.536], [3.178, 1.552, 4.514], [3.726, 3.109, 3.635], [0.619, 3.144, 3.609], [6.169, 0.005, 1.827], [8.041, 0.002, 1.814], [8.686, 1.557, 0.9], [5.599, 1.556, 0.913], [6.172, 4.65, 4.55], [8.051, 4.619, 4.54], [8.676, 6.197, 3.629], [5.608, 6.201, 3.633], [6.184, 3.098, 1.833], [8.063, 3.101, 1.868], [8.685, 4.648, 0.898], [5.657, 4.649, 0.908], [6.184, 1.553, 4.539], [8.069, 1.584, 4.531], [8.674, 3.108, 3.636], [5.603, 3.105, 3.631], [1.252, 3.107, 7.27], [3.132, 3.138, 7.301], [3.712, 4.655, 6.359], [0.701, 4.653, 6.348], [1.237, 1.545, 9.986], [3.129, 1.547, 9.986], [3.722, 3.1, 9.088], [0.678, 3.07, 9.054], [1.238, 6.2, 7.277], [3.119, 6.166, 7.304], [3.73, 1.548, 6.368], [0.684, 1.552, 6.392], [1.244, 4.66, 9.995], [3.19, 4.655, 9.998], [3.724, 0.001, 9.084], [0.62, 0.034, 9.055], [6.173, 3.11, 7.273], [8.043, 3.109, 7.29], [8.691, 4.654, 6.361], [5.597, 4.656, 6.354], [6.185, 1.547, 9.986], [8.068, 1.513, 10.027], [8.676, 3.101, 9.104], [5.611, 3.1, 9.078], [6.188, 6.196, 7.275], [8.064, 6.197, 7.328], [8.676, 1.55, 6.367], [5.668, 1.548, 6.355], [6.182, 4.657, 9.987], [8.073, 4.69, 10.027], [8.672, 0.001, 9.1], [5.606, 0.002, 9.072], [1.223, 0.005, 12.694], [3.119, -0.0, 12.684], [3.707, 1.55, 11.783], [0.638, 1.55, 11.78], [1.222, 4.653, 15.376], [3.119, 4.653, 15.374], [3.706, 0.0, 14.477], [0.635, 0.003, 14.484], [1.222, 3.101, 18.065], [3.118, 3.099, 18.06], [3.705, 4.653, 17.167], [0.634, 4.653, 17.169], [1.233, 1.552, 20.758], [3.128, 1.552, 20.764], [3.709, 3.096, 19.849], [0.633, 3.098, 19.859], [1.223, 3.097, 12.691], [3.119, 3.101, 12.683], [3.722, 4.653, 11.798], [0.617, 4.653, 11.832], [1.223, 1.551, 15.38], [3.119, 1.551, 15.373], [3.707, 3.101, 14.476], [0.634, 3.099, 14.482], [1.221, 0.001, 18.066], [3.118, 0.003, 18.061], [3.707, 1.551, 17.163], [0.633, 1.551, 17.169], [1.223, 4.653, 20.746], [3.108, 4.653, 20.71], [3.709, 0.006, 19.85], [0.633, 0.004, 19.86], [6.193, 0.003, 12.686], [8.087, 0.003, 12.7], [8.678, 1.546, 11.799], [5.6, 1.55, 11.783], [6.19, 4.653, 15.374], [8.088, 4.652, 15.373], [8.677, 0.001, 14.484], [5.602, 0.001, 14.478], [6.19, 3.102, 18.064], [8.087, 3.102, 18.051], [8.676, 4.653, 17.162], [5.602, 4.653, 17.167], [6.18, 1.552, 20.761], [8.071, 1.554, 20.707], [8.678, 3.099, 19.834], [5.599, 3.102, 19.857], [6.193, 3.099, 12.683], [8.088, 3.098, 12.69], [8.666, 4.657, 11.806], [5.612, 4.653, 11.79], [6.191, 1.551, 15.374], [8.087, 1.552, 15.374], [8.676, 3.101, 14.479], [5.603, 3.101, 14.476], [6.19, 0.0, 18.065], [8.087, 0.0, 18.053], [8.676, 1.551, 17.161], [5.603, 1.551, 17.167], [6.192, 4.652, 20.75], [8.081, 4.651, 20.701], [8.678, 0.003, 19.839], [5.6, 0.001, 19.859]]}, "run_times": ["r²SCAN+rVV10 relaxation of a strained layer in VASP, 2 runs (4 to 32 atoms): 80 to 995 s each on 16 vCPUs (AMD EPYC).", "r²SCAN and HSE06 levels of a strained layer in VASP, 2 runs (4 to 32 atoms): 66 to 2,074 s each on 16 vCPUs (AMD EPYC, Intel Xeon).", "r²SCAN levels of a strained layer, without and with spin–orbit coupling, in VASP, 2 runs (4 to 32 atoms): 36 to 476 s each on 16 vCPUs (AMD EPYC, Intel Xeon).", "r²SCAN relaxation of the superlattice in VASP (128 atoms): 2,505 s on 60 vCPUs (AMD EPYC)."]}